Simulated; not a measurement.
{"formula": "BN", "space_group": "F-43m", "property": "the optical frequencies, with the atoms that move in each", "method": {"name": "lattice dynamics at Γ, starting from the crystal as relaxed in r²SCAN0", "program": "our DFT code", "run_in": "r²SCAN0", "as_run": ["Our DFT code calculated the vibrations at Γ by perturbation theory in r²SCAN0, for the relaxed crystal."], "in_general": "The harmonic frequencies at the zone centre of the primitive cell are calculated in the ground state's own method and magnetic order, for a metal or an insulator. They leave out the longitudinal shift, anharmonicity and the rest of the zone, so they can't show that a crystal is stable. Against 15 or more crystals' measurements, r²SCAN's and HSE06's highest frequency was typically 2 or 3% off, more if soft. Our DFT code gives the force constants, or VASP the forces on displaced atoms, from which our own scripts take them. The scripts impose the crystal's symmetry and the acoustic sum rule, and find the modes."}, "notes": ["Our DFT code calculated the vibrations at Γ by perturbation theory in r²SCAN0, for the relaxed crystal."], "structure": {"cell": {"a": 3.59}, "sites": [["B", "4a", 0, 0, 0], ["N", "4c", 0.25, 0.25, 0.25]], "relaxed_in": "r²SCAN0", "starting_structure": "a measured one from the Crystallography Open Database"}, "values": {"lowest_optical_vibration_at_Γ_in_cm⁻¹": 1085, "highest_vibration_at_Γ_without_the_longitudinal_shift_in_cm⁻¹": 1085}, "notes_on_the_results": {"notes": ["Optical vibrations at Γ in cm⁻¹: 1085 (×3). Its kinetic energy is 56% B and 44% N. In a polar crystal these are the transverse frequencies.", "Each element's frequency in cm⁻¹, if one of its atoms moved in every primitive cell, all in step, with the other atoms held, as a root mean square over sites and directions: B 815 and N 716. That leaves out the forces between an atom and its own copies, the nearest 2.5 Å away, so an atom that moved alone could be far faster. The root mean square of all the frequencies at Γ, with the three acoustic ones as zero, is 768 cm⁻¹."]}, "run_times": {"this_calculation": ["Our DFT code, r²SCAN0 DFPT Γ-point phonons with their ground state (2 atoms, 9×9×9 k-mesh): 9 s on 16 vCPUs (Intel Xeon)."]}}